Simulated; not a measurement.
{"formula": "RbLuMnSe3", "space_group": "Cmcm", "property": "altermagnetism and spin splitting", "method": {"name": "r²SCAN+rVV10", "program": "dft", "known_error": "Its classing of a given order agreed with a second analysis for all 137 antiferromagnets in our tests, so it is as sure as the calculated order and structure."}, "notes": ["In the calculated order, spins are opposed in all of the Mn–Mn pairs at 4.09 Å and in none at 5.52 Å. The real crystal's pattern can be another.", "The remaining notes are on the crystal's structure and ground state.", "Without a U, the gap in r²SCAN+rVV10 of a compound with moments on an open d shell can be several times too narrow.", "r²SCAN+rVV10 can choose the wrong magnetic order, or give one to a crystal that really has none."], "structure": {"cell": {"a": 4.088, "b": 15.054, "c": 10.779}, "sites": [["Rb", "4c", 0, 0.2576, 0.25], ["Lu", "4a", 0, 0, 0], ["Mn", "4c", 0, 0.5396, 0.25], ["Se", "4c", 0, 0.9407, 0.25], ["Se", "8f", 0, 0.3765, 0.553]], "relaxed_in": "r²SCAN+rVV10", "starting_structure": "a calculated one, made by putting other elements into a structure from the Materials Project or the Crystallography Open Database and relaxing it with the learned potential PET-OMat"}, "values": {"is_altermagnet": false, "largest_spin_moment_within_a_sphere_μB": 4.1}, "ground_state": {"method": "r²SCAN+rVV10", "program": "dft", "energy_above_hull_meV_per_atom": 0, "magnetic_order": "antiferromagnetic"}, "notes_on_the_results": {"notes": ["It isn't an altermagnet, since a translation takes one spin's atoms to the other's, which makes the two spins' bands the same at every k-point. None of the orders that were searched is one."]}}